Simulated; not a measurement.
{"material": "amorphous SiO₂/largely crystalline HfO₂ with an oxide layer of 50% Dy and 50% Nd", "family": "dipole layers between amorphous silica and largely crystalline hafnia", "design": {"dopant": "Dy", "codopant": "Nd", "share": 50}, "added_cations_1e14_per_cm2": {"Dy": 3.63, "Nd": 3.63}, "method": "Learned potentials made this structure. NEP89 quenched the two films, and PET-MAD relaxed them, and then, with every mass set to 25 u, melted the middle of the stack at 5000 K, held it at 3200 K for 4.5 ps, cooled it to 1400 K in 9 ps and then to 100 K, and relaxed it. r²SCAN in our DFT code at 500 eV (PAW, Γ point, dipole correction) then relaxed it for up to 12 steps, towards 0.12 eV/Å. Atoms tagged 0 stayed where the potentials put them, and those tagged 2 moved as one body. The undoped stacks' and crystalline oxides' values were calculated beforehand in our DFT code, with the same PAW files. A threshold shift is the vacuum step of a blank, which is the same stack with a layer of HfO₂, less this stack's. The learned potential is poor for open 4f shells, so it melted Y in place of Dy, and only the DFT relaxation tells the two apart. There Dy is trivalent, with its 4f electrons held in the core, so their levels are left out of the gap. The learned potential is poor for open 4f shells, so it melted La in place of Nd, and only the DFT relaxation tells the two apart. There Nd is trivalent, with its 4f electrons held in the core, so their levels are left out of the gap.", "check_against_measurements": "This method missed its check: for six elements, differences between mean shifts were 0.32 V off, where 0.25 was allowed and predicting no change gives 0.44. That supports a large change's direction, and not its size. The other quantities are unchecked. Measured with Dy alone, in other stacks: about −0.25 V from a 1 nm cap, of which an unknown share reached the interface (Van Elshocht et al., Journal of Vacuum Science and Technology B 27, 209, 2009). No measured shift was compared for Nd.", "limits": "There is no silicon channel, gate metal or fixed charge, and the layer was put at the interface by hand. The potentials have no explicit long-range electrostatics. PET-MAD's energies favour large dipoles more than r²SCAN's do, so it probably exaggerates differences between layers. The slab's free faces can set its gap. The melt's height is fixed by an assumed volume for each oxide, which the added thickness mostly repeats.", "note": "This is one small glass. Its step scatters from glass to glass by 0.6 to 1.2 V, depending on the layer, so only the mean of many is a prediction. A state's shares are as our DFT code divides it among the atoms, and another division would give other shares.", "caution": "Some of these results are doubtful; see the notes after them.", "zero_of_the_shifts": "The blank only adds HfO₂ to HfO₂, which should shift nothing, yet its vacuum step lies 0.26 ± 0.05 V from that of the stack with no layer, for an unknown cause. So the zero of these shifts is unsure by about that much, and those from the blank were mostly more negative than the measured ones.", "threshold_shift_of_all_cells_V": {"mean": -0.592, "standard_error": 0.069, "cells": 128, "mean_from_the_stack_with_no_layer": -0.327}, "r2SCAN": {"vacuum_step_hafnia_less_silica_eV": -1.173, "slab_gap_eV": 4.174, "highest_filled_state_shares": {"Si": 0.02, "O": 0.96, "Hf": 0.0, "Dy": 0.01, "Nd": 0.01}, "lowest_empty_state_shares": {"Si": 0.01, "O": 0.49, "Hf": 0.44, "Dy": 0.04, "Nd": 0.03}, "threshold_shift_V": -0.3, "largest_force_left_eV_per_angstrom": 0.118, "dopants": {"Dy": {"effective_coordination_number": 5.09, "oxygen_bond_angstrom": 2.263, "share_of_its_oxygens_on_Si": 0.37, "share_of_its_oxygens_on_Hf": 0.63}, "Nd": {"effective_coordination_number": 5.92, "oxygen_bond_angstrom": 2.428, "share_of_its_oxygens_on_Si": 0.39, "share_of_its_oxygens_on_Hf": 0.61}}, "Si_O_Si_bridges": 43, "oxygens_on_one_Si": 10, "O_O_bonds": 0}, "structure_from_the_learned_potentials": {"cell_angstrom": [10.5, 10.5, 29.0], "elements": "Si Si O O O O O Si O O Si O O O Si O O O Si O O Si Si O O O O Si O O O O Si O Si O Si O Si O O O O O Si O Si Si Si O O Si Si O O O O O O Si O O O O O Si O Si Si O Si O O O O Hf O Hf Hf Hf O O O O O O Hf Hf Hf O O O Hf Hf Hf O O O O O Hf O O O O Hf Hf O O Hf O Hf O O O Hf Hf O O O Hf Hf O O Hf O Hf Hf O Hf O Hf O O O O O O O O O O O O O O Dy O Nd Nd Nd O O O Dy O O Dy O O Nd Dy O O", "tags": "00011101010000001100100100011011000111101101111110000000010110110001011022212212211211211212211211212222111122221212121212111122212211111111222211111111111111111111", "positions_angstrom": [[7.484, 8.54, 6.126], [7.099, 0.85, 6.115], [1.597, 6.34, 5.784], [2.028, 5.118, 14.748], [3.182, 3.176, 15.986], [8.07, 8.935, 11.091], [4.735, 9.194, 8.793], [3.421, 7.959, 11.499], [6.748, 2.186, 5.248], [7.827, 2.532, 9.971], [2.865, 2.581, 6.251], [6.34, 3.605, 7.359], [8.898, 7.745, 6.173], [1.711, 3.65, 5.814], [1.023, 4.974, 6.425], [5.766, 0.5, 7.014], [8.473, 2.116, 15.053], [10.4, 5.628, 12.388], [5.43, 6.338, 5.89], [4.28, 2.982, 5.611], [5.21, 2.387, 9.496], [6.027, 9.98, 8.265], [9.657, 0.68, 7.945], [4.871, 4.823, 14.71], [5.428, 6.012, 7.505], [2.886, 7.628, 7.741], [1.308, 4.886, 8.027], [3.437, 4.703, 15.422], [1.452, 6.162, 10.262], [9.919, 5.189, 6.234], [6.588, 0.252, 9.586], [7.921, 4.598, 12.264], [6.574, 5.019, 8.142], [10.076, 2.051, 8.739], [5.82, 3.424, 5.818], [9.428, 0.776, 11.143], [6.446, 1.711, 10.316], [4.729, 4.281, 11.719], [1.416, 5.92, 11.859], [6.456, 7.503, 5.46], [2.899, 2.577, 10.573], [9.594, 5.182, 9.931], [7.07, 8.876, 7.674], [4.504, 6.794, 10.938], [4.863, 5.313, 10.405], [6.337, 5.13, 9.749], [9.317, 4.715, 11.503], [3.302, 3.396, 11.921], [9.409, 9.687, 10.61], [3.097, 2.569, 7.85], [2.08, 8.963, 5.654], [1.762, 10.338, 6.485], [2.645, 7.499, 6.136], [8.332, 1.097, 7.134], [2.472, 10.2, 7.929], [7.482, 9.965, 5.314], [10.321, 6.966, 8.184], [2.734, 8.656, 10.201], [4.007, 6.961, 5.447], [0.415, 5.761, 9.112], [3.455, 2.538, 13.23], [2.395, 1.121, 5.73], [9.507, 9.942, 8.989], [3.835, 4.634, 9.35], [0.201, 0.15, 6.814], [9.241, 6.435, 7.063], [7.943, 5.784, 7.754], [9.382, 2.148, 10.275], [3.154, 8.936, 8.662], [0.128, 9.052, 11.436], [3.744, 2.997, 9.238], [5.884, 4.93, 5.162], [5.669, 4.197, 21.822], [5.671, 7.698, 21.815], [8.196, 0.704, 22.016], [0.415, 7.745, 19.662], [8.194, 7.702, 22.013], [4.412, 0.697, 23.399], [7.868, 10.323, 18.682], [9.662, 4.2, 23.411], [2.942, 7.694, 22.006], [6.846, 9.378, 20.079], [5.746, 9.803, 14.844], [0.422, 0.71, 21.818], [9.629, 6.17, 19.634], [1.627, 5.881, 20.163], [4.414, 4.195, 23.404], [9.052, 3.306, 16.566], [2.782, 9.508, 17.744], [5.702, 2.449, 23.779], [1.554, 7.681, 17.985], [0.418, 4.198, 21.828], [9.662, 7.7, 23.4], [8.576, 8.014, 15.619], [0.184, 4.38, 19.709], [3.263, 2.443, 23.834], [4.259, 6.366, 19.796], [0.437, 2.441, 16.509], [0.454, 9.452, 23.762], [1.3, 0.458, 18.052], [1.831, 9.448, 22.295], [0.42, 7.696, 21.817], [2.946, 0.7, 22.008], [3.264, 9.445, 23.82], [9.627, 9.266, 19.255], [0.267, 0.529, 19.738], [7.948, 5.708, 18.386], [9.867, 4.623, 15.433], [8.513, 5.955, 23.832], [9.666, 0.701, 23.402], [5.673, 0.708, 21.82], [1.827, 2.448, 22.308], [3.104, 9.015, 15.895], [5.702, 9.448, 23.766], [2.132, 4.488, 12.165], [7.078, 5.95, 22.304], [2.086, 2.367, 17.68], [8.194, 4.201, 22.025], [1.276, 4.54, 17.977], [3.264, 5.95, 23.83], [5.709, 7.645, 19.64], [7.081, 9.452, 22.303], [1.206, 2.473, 19.804], [10.445, 7.903, 14.917], [7.253, 0.539, 15.463], [8.05, 9.55, 16.802], [4.411, 7.695, 23.394], [1.826, 5.945, 22.307], [8.515, 9.451, 23.831], [3.09, 5.356, 18.698], [0.453, 5.952, 23.778], [7.078, 2.451, 22.31], [9.138, 3.926, 18.567], [8.99, 1.282, 19.302], [9.176, 6.724, 17.056], [3.749, 3.501, 18.562], [7.133, 4.226, 17.108], [7.003, 6.082, 20.123], [1.616, 9.412, 20.174], [6.838, 1.165, 17.432], [8.515, 2.45, 23.838], [5.702, 5.949, 23.771], [0.454, 2.447, 23.781], [2.943, 4.196, 22.022], [7.031, 7.342, 14.62], [3.508, 5.788, 16.725], [5.375, 2.783, 17.072], [6.566, 7.144, 17.797], [3.7, 0.558, 14.619], [0.793, 3.024, 14.146], [5.111, 7.639, 16.02], [4.496, 8.747, 18.322], [1.33, 0.77, 14.052], [5.774, 1.981, 15.023], [0.756, 6.263, 16.198], [10.014, 3.196, 11.378], [3.581, 0.96, 17.183], [6.245, 3.46, 13.337], [2.271, 7.176, 12.416], [4.22, 8.939, 12.477], [6.613, 8.811, 12.718], [0.102, 9.604, 13.48], [8.47, 9.76, 14.212], [6.23, 1.708, 11.916]]}, "structure_after_r2SCAN": {"cell_angstrom": [10.5, 10.5, 29.0], "elements": "Si Si O O O O O Si O O Si O O O Si O O O Si O O Si Si O O O O Si O O O O Si O Si O Si O Si O O O O O Si O Si Si Si O O Si Si O O O O O O Si O O O O O Si O Si Si O Si O O O O Hf O Hf Hf Hf O O O O O O Hf Hf Hf O O O Hf Hf Hf O O O O O Hf O O O O Hf Hf O O Hf O Hf O O O Hf Hf O O O Hf Hf O O Hf O Hf Hf O Hf O Hf O O O O O O O O O O O O O O Dy O Nd Nd Nd O O O Dy O O Dy O O Nd Dy O O", "tags": "00011101010000001100100100011011000111101101111110000000010110110001011022212212211211211212211211212222111122221212121212111122212211111111222211111111111111111111", "positions_angstrom": [[7.484, 8.54, 6.126], [7.099, 0.85, 6.115], [1.597, 6.34, 5.784], [2.13, 5.05, 14.473], [3.309, 3.169, 15.753], [8.101, 8.792, 10.904], [4.735, 9.194, 8.793], [3.462, 7.955, 11.469], [6.748, 2.186, 5.248], [7.861, 2.501, 9.999], [2.865, 2.581, 6.251], [6.34, 3.605, 7.359], [8.898, 7.745, 6.173], [1.711, 3.65, 5.814], [1.023, 4.974, 6.425], [5.766, 0.5, 7.014], [8.424, 2.112, 14.671], [10.477, 5.598, 12.342], [5.43, 6.338, 5.89], [4.28, 2.982, 5.611], [5.279, 2.391, 9.427], [6.027, 9.98, 8.265], [9.657, 0.68, 7.945], [4.966, 4.834, 14.437], [5.428, 6.012, 7.505], [2.886, 7.628, 7.741], [1.308, 4.886, 8.027], [3.542, 4.671, 15.154], [1.465, 6.252, 10.217], [9.919, 5.189, 6.234], [6.606, 0.23, 9.583], [7.994, 4.584, 12.195], [6.574, 5.019, 8.142], [10.076, 2.051, 8.739], [5.82, 3.424, 5.818], [9.447, 0.68, 11.102], [6.465, 1.694, 10.293], [4.796, 4.235, 11.674], [1.473, 5.924, 11.792], [6.456, 7.503, 5.46], [2.991, 2.499, 10.524], [9.665, 5.109, 9.905], [7.07, 8.876, 7.674], [4.548, 6.788, 10.918], [4.896, 5.298, 10.393], [6.368, 5.135, 9.745], [9.399, 4.678, 11.475], [3.363, 3.377, 11.837], [9.422, 9.588, 10.508], [3.097, 2.569, 7.85], [2.08, 8.963, 5.654], [1.762, 10.338, 6.485], [2.645, 7.499, 6.136], [8.332, 1.097, 7.134], [2.472, 10.2, 7.929], [7.482, 9.965, 5.314], [10.321, 6.966, 8.184], [2.752, 8.666, 10.2], [4.007, 6.961, 5.447], [0.438, 5.771, 9.098], [3.364, 2.534, 13.157], [2.395, 1.121, 5.73], [9.506, 9.908, 8.914], [3.867, 4.624, 9.334], [0.201, 0.15, 6.814], [9.241, 6.435, 7.063], [7.943, 5.784, 7.754], [9.408, 2.089, 10.287], [3.154, 8.936, 8.662], [0.179, 8.959, 11.268], [3.802, 2.983, 9.204], [5.884, 4.93, 5.162], [5.811, 4.146, 21.395], [5.813, 7.646, 21.389], [8.338, 0.653, 21.589], [0.515, 7.683, 19.26], [8.336, 7.651, 21.586], [4.554, 0.646, 22.972], [7.999, 10.262, 18.324], [9.804, 4.149, 22.984], [3.084, 7.643, 21.58], [6.951, 9.308, 19.683], [5.807, 9.713, 14.632], [0.564, 0.659, 21.391], [9.736, 6.103, 19.23], [1.739, 5.833, 19.758], [4.556, 4.144, 22.978], [9.122, 3.236, 16.184], [2.851, 9.428, 17.351], [5.844, 2.398, 23.352], [1.604, 7.635, 17.569], [0.56, 4.146, 21.401], [9.804, 7.649, 22.973], [8.601, 7.937, 15.294], [0.282, 4.331, 19.296], [3.405, 2.392, 23.407], [4.386, 6.3, 19.422], [0.51, 2.383, 16.144], [0.596, 9.401, 23.335], [1.363, 0.383, 17.623], [1.973, 9.397, 21.868], [0.562, 7.645, 21.391], [3.088, 0.649, 21.582], [3.406, 9.394, 23.393], [9.732, 9.209, 18.91], [0.383, 0.464, 19.328], [8.033, 5.63, 17.978], [9.95, 4.553, 15.086], [8.655, 5.904, 23.406], [9.808, 0.65, 22.976], [5.815, 0.656, 21.393], [1.968, 2.396, 21.881], [3.147, 8.92, 15.507], [5.844, 9.397, 23.34], [2.184, 4.475, 11.944], [7.22, 5.899, 21.878], [2.168, 2.292, 17.325], [8.336, 4.15, 21.598], [1.392, 4.483, 17.594], [3.406, 5.899, 23.404], [5.814, 7.591, 19.215], [7.223, 9.401, 21.876], [1.314, 2.405, 19.393], [10.461, 7.86, 14.604], [7.285, 0.475, 15.171], [8.229, 9.523, 16.461], [4.553, 7.644, 22.968], [1.968, 5.894, 21.88], [8.657, 9.4, 23.404], [3.213, 5.254, 18.369], [0.595, 5.901, 23.352], [7.22, 2.4, 21.883], [9.237, 3.869, 18.164], [9.131, 1.246, 18.864], [9.258, 6.647, 16.686], [3.832, 3.392, 18.302], [7.192, 4.13, 16.739], [7.114, 6.036, 19.702], [1.759, 9.35, 19.735], [6.9, 1.065, 17.139], [8.656, 2.399, 23.412], [5.844, 5.898, 23.344], [0.596, 2.396, 23.355], [3.085, 4.145, 21.595], [7.052, 7.271, 14.27], [3.628, 5.775, 16.429], [5.428, 2.665, 16.835], [6.674, 7.098, 17.364], [3.78, 0.452, 14.305], [0.953, 2.964, 13.878], [5.137, 7.573, 15.674], [4.577, 8.65, 17.896], [1.432, 0.708, 13.836], [5.765, 1.887, 14.797], [0.821, 6.225, 15.848], [10.063, 3.126, 11.397], [3.664, 0.875, 16.8], [6.416, 3.442, 13.284], [2.344, 7.153, 12.395], [4.268, 8.962, 12.413], [6.647, 8.762, 12.533], [0.136, 9.612, 13.279], [8.466, 9.703, 13.893], [6.207, 1.676, 11.88]]}, "notes_on_the_results": {"known_limit": "Where our DFT code holds a lanthanide's 4f shell in the core, it uses pslibrary's PAW files with an added f projector. That projector was set by agreement with VASP, so a repeat in VASP isn't wholly independent. "}, "run_times": ["melt and quench of 2 cells with the learned potential PET-MAD, 64 runs (164 atoms): 3,372 to 6,911 s each on 4 vCPUs (AMD EPYC).", "r²SCAN relaxation in our DFT code, 128 runs (164 atoms): 130 to 1,704 s each on 16 vCPUs (AMD EPYC, Intel Xeon).", "HSE06 single point in our DFT code, 4 runs (164 atoms): 450 to 790 s each on 16 vCPUs (AMD EPYC)."]}